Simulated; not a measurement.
{"formula": "Ho3Co2Ge3", "space_group": "Cmcm", "property": "relaxed structure and formation energy", "method": {"name": "r²SCAN", "program": "our DFT code", "known_error": "On magnetic metals in our tests, it missed measured formation enthalpies by 0.08 eV per atom and volumes by 2% on average. Its competing phases and elements may have used one too. Put on one zero, their energies agreed within 0.13 meV per atom in nine of ten, but about one magnetic run in fifty ended in another state."}, "notes": ["A learned potential took the relaxation's first steps, and DFT finished it. No distortion of lower symmetry was looked for, except any that an order of spins or orbitals brings, so the crystal may be unstable against one.", "The hull is built from a list of measured and predicted phases of these elements, in the same method. Most of those were relaxed by a learned potential and then loosely by DFT, which in a few left the potential's cell as it was.", "The states at the Fermi level are averaged over about 0.1 eV.", "A label such as Ho1 counts that element's sites, in the structure's order.", "The formation energy is relative to hcp Ho (taken without spin, though weak 5d moments would lower it by about 20 meV per atom), ferromagnetic fcc Co (lower in r²SCAN than its usual form) and diamond Ge.", "Our list of phases has no other structure of this formula, so none was compared.", "Ho is calculated as trivalent, with its 4f electrons held in the core, so their moment and levels are left out. Its PAW file is pslibrary's, regenerated with an added f projector that was set by agreement with VASP.", "Holding 4f in the core leaves false steps in formation energy from one lanthanide to the next. The energy above the hull mostly cancels these steps. r²SCAN puts the magnetic metals Cr, Fe and Co too low in energy beside many of their compounds, so one that has been made can seem unstable, most of all where that element is among its competing phases. In our tests, the formation energies of CoSb, Co₂P, Zr₂Co, HfCo₂, FeGe, FeSi and Cr₃Si lay about 0.1 to 0.2 eV per atom above measured ones, but those of Pt's alloys with Cr or Fe (CrPt₃, FePt, FePt₃ and Fe₃Pt) lay about as far below. A frozen 4f shell overstates the lanthanides' contraction. In our r²SCAN tests against measured cells, insulators' volumes were typically 2% too large with Pr or Nd and 1 to 2% too small with Dy to Tm, against 0.5% too large with Y, La or Lu.", "r²SCAN can give a metal moments that are too large, or that the real one lacks, and can choose the wrong order."], "structure": {"cell": {"a": 4.17, "b": 10.366, "c": 13.812}, "sites": [["Ho", "4c", 0, 0.1371, 0.25], ["Ho", "8f", 0, 0.4156, 0.1097], ["Co", "8f", 0, 0.2904, 0.5871], ["Ge", "4c", 0, 0.8343, 0.25], ["Ge", "8f", 0, 0.1207, 0.0412]], "relaxed_in": "r²SCAN", "before_relaxation": {"source": "a calculated one from the Open Quantum Materials Database", "space_group": "Cmcm", "cell": {"a": 4.17, "b": 10.343, "c": 13.935}, "sites": [["Ho", "4c", 0, 0.1392, 0.25], ["Ho", "8f", 0, 0.4167, 0.1095], ["Co", "8f", 0, 0.2945, 0.5978], ["Ge", "4c", 0, 0.8367, 0.25], ["Ge", "8f", 0, 0.1283, 0.039]]}}, "values": {"formation_energy_eV_per_atom": -0.747, "energy_above_hull_meV_per_atom": 0, "band_gap_eV": 0.0, "states_at_fermi_level_per_eV_per_atom": 0.32, "unenhanced_sommerfeld_coefficient_mJ_per_K2_per_mol_of_atoms": 0.76, "density_g_per_cm3": 9.24, "volume_Å3_per_atom": 18.66, "magnetic_order_without_4f_moments": "antiferromagnetic", "kind_of_order_is_decided_in_this_method": true, "net_moment_without_4f_moments_μB_per_formula_unit": 0.0, "dimensions_of_bonding": 3, "is_polar": false, "nearest_neighbours_Å": {"Co–Ge": 2.37, "Ho–Ge": 2.89}, "neighbours": {"Ho1": "5 Ge (2 at 2.89, 2 at 2.92 and 1 at 3.14 Å), 4 Co at 3.16 Å and 6 Ho (2 at 3.48 and 4 at 3.66 Å)", "Ho2": "7 Ge (4 at 2.97, 2 at 3.12 and 1 at 3.20 Å), 4 Co (2 at 3.00, 1 at 3.01 and 1 at 3.06 Å) and 4 Ho (1 at 3.48, 1 at 3.50 and 2 at 3.66 Å)", "Co": "4 Ge (2 at 2.37, 1 at 2.50 and 1 at 2.60 Å) and 6 Ho at 3.00 to 3.16 Å", "Ge1": "2 Co at 2.60 Å (120° apart) and 7 Ho (2 at 2.92, 4 at 2.97 and 1 at 3.14 Å)", "Ge2": "3 Co (2 at 2.37 and 1 at 2.50 Å), 1 Ge at 2.75 Å and 6 Ho at 2.89 to 3.20 Å"}, "shortest_distances_of_other_pairs_Å": {"Co–Co": 3.29}, "lowest_mixture_of_other_formulas": [{"formula": "HoCoGe", "space_group": "P4/nmm", "share_of_atoms": 0.562, "formation_energy_eV_per_atom": -0.67, "structure_is_by_analogy": true}, {"formula": "Ho3CoGe3", "space_group": "C2/m", "share_of_atoms": 0.438, "formation_energy_eV_per_atom": -0.846, "structure_is_from": "Alexandria"}], "energy_above_that_mixture_meV_per_atom": 0}, "run_times": {"relaxation_and_ground_state": ["The learned potential PET-OMat, first guess at the structure, which DFT may not use (16 atoms): 8 s on 4 vCPUs (AMD EPYC).", "Our DFT code, r²SCAN single point, 2 runs (16 atoms): 17 s (160 k-points, light settings) and 35 s (40 k-points, spin-polarised) on 4 vCPUs (AMD EPYC).", "Our DFT code, r²SCAN single point, 17 runs (spin-polarised): from 17 s (16 atoms, 192 k-points, light settings) to 82 s (64 atoms, 48 k-points, light settings) on 16 vCPUs (AMD EPYC), summing to 12 min.", "Our DFT code, r²SCAN relaxation, 2 runs (spin-polarised): 52 s (16 atoms, 180 k-points, 7 steps) and 2.1 min (32 atoms, 144 k-points, 5 steps) on 16 vCPUs (AMD EPYC).", "Our DFT code, r²SCAN single point with band energies (32 atoms, 144 k-points, bands at 108 k-points, spin-polarised): 3.3 min on 16 vCPUs (AMD EPYC).", "Together these used 5.0 vCPU-hours."]}}